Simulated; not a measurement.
{"series": "Core levels of the products of the adsorption of oxidants on bare GaN(10-10)", "what_changes": "the oxidant", "about": "These values are gathered from the members' own records, and the series may have further members that aren't given here. A pair of members is compared in the methods that have both. The methods disagree on it if two put it in opposite orders, each by more than any stated margin, and it's otherwise too close to tell if one is within that margin. Signs are counted likewise. A percentage is null where the mean size is within the margin. Agreement between methods doesn't show that they're right.", "quantities": [{"quantity": "O 1s binding energy from the clean face's vacuum level, in eV", "methods_and_checks": ["Plane-wave PAW DFT in VASP 6.6.1, as the difference of total energies with and without a core hole, corrected on a surface for the hole's periodic images. Each functional takes the same structure, which r²SCAN+rVV10 in our DFT code relaxed, mostly from a learned potential's proposal. Each element's binding energies are tied to one measured line, so the functionals' agreement on their size shows little, and it's their changes between members that test them. The runs have a frozen core, and on our test molecules r²SCAN's 2p shifts of Al, Si, P and S were on average 6 to 7% larger than all-electron PySCF's, by up to 0.6 eV, and some metals' were off by as large a share or more. A small shift whose initial- and final-state parts nearly cancel can be off by a larger one. A member with unlike atoms of an element gives the sort that its note names. Unless the quantity names an element, that atom can be of another element from one member to the next, as the one that binds comes first. Outside metals each face has its own zero, its vacuum level, so a change of binding energy between faces includes that of their potentials, and spectra wouldn't show it as it stands. Members can differ in their site and coverage, and their own records have the known errors."], "members": [{"member": "H2O", "note": "1s of O in OH, bonded to H, and to Ga of the surface; its sort is unchecked against measurements", "r²SCAN": 535.53, "HSE06": 535.44, "PBEsol": 535.61}, {"member": "H2O2", "note": "1s of O in HO2, bonded to H and O, and to Ga of the surface; its own record has a doubt; its sort is unchecked against measurements. Its energy was slow to settle, probably as electrons drifted into a level that the hole pulls down, so every functional's value may include some or all of that transfer.", "r²SCAN": 538.65, "HSE06": 538.71, "PBEsol": 538.74}], "agreement": {"margin": 0.1, "all methods": {"on_each_member's_sign": {"agree": 2, "disagree": 0}, "on_each_pair's_order": {"agree": 1, "disagree": 0}}, "HSE06 against r²SCAN": {"on_each_member's_sign": {"agree": 2, "disagree": 0}, "on_each_pair's_order": {"agree": 1, "disagree": 0}, "mean_difference": -0.015, "mean_absolute_difference_as_percent_of_the_mean_size": 0.0, "mean_absolute_difference_in_changes_between_members_as_percent_of_their_mean_size": 4.8}, "PBEsol against r²SCAN": {"on_each_member's_sign": {"agree": 2, "disagree": 0}, "on_each_pair's_order": {"agree": 1, "disagree": 0}, "mean_difference": 0.085, "mean_absolute_difference_as_percent_of_the_mean_size": 0.0, "mean_absolute_difference_in_changes_between_members_as_percent_of_their_mean_size": 0.3}}}, {"quantity": "shift of the named atom's line from the free molecule's, in eV", "methods_and_checks": ["Plane-wave PAW DFT in VASP 6.6.1, as the difference of total energies with and without a core hole, corrected on a surface for the hole's periodic images. Each functional takes the same structure, which r²SCAN+rVV10 in our DFT code relaxed, mostly from a learned potential's proposal. Each element's binding energies are tied to one measured line, so the functionals' agreement on their size shows little, and it's their changes between members that test them. The runs have a frozen core, and on our test molecules r²SCAN's 2p shifts of Al, Si, P and S were on average 6 to 7% larger than all-electron PySCF's, by up to 0.6 eV, and some metals' were off by as large a share or more. A small shift whose initial- and final-state parts nearly cancel can be off by a larger one. A member with unlike atoms of an element gives the sort that its note names. Unless the quantity names an element, that atom can be of another element from one member to the next, as the one that binds comes first. Outside metals each face has its own zero, its vacuum level, so a change of binding energy between faces includes that of their potentials, and spectra wouldn't show it as it stands. Members can differ in their site and coverage, and their own records have the known errors."], "members": [{"member": "H2O", "note": "1s of O in OH, bonded to H, and to Ga of the surface; counted from free H2O's O bonded to 2 H; its sort is unchecked against measurements", "r²SCAN": -4.37, "HSE06": -4.46, "PBEsol": -4.29}, {"member": "H2O2", "note": "1s of O in HO2, bonded to H and O, and to Ga of the surface; counted from free H2O2's O bonded to H and O; its own record has a doubt; its sort is unchecked against measurements. Its energy was slow to settle, probably as electrons drifted into a level that the hole pulls down, so every functional's value may include some or all of that transfer.", "r²SCAN": -2.23, "HSE06": -2.19, "PBEsol": -2.23}], "agreement": {"margin": 0.1, "all methods": {"on_each_member's_sign": {"agree": 2, "disagree": 0}, "on_each_pair's_order": {"agree": 1, "disagree": 0}}, "HSE06 against r²SCAN": {"on_each_member's_sign": {"agree": 2, "disagree": 0}, "on_each_pair's_order": {"agree": 1, "disagree": 0}, "mean_difference": -0.025, "mean_absolute_difference_as_percent_of_the_mean_size": 2.0, "mean_absolute_difference_in_changes_between_members_as_percent_of_their_mean_size": 6.1}, "PBEsol against r²SCAN": {"on_each_member's_sign": {"agree": 2, "disagree": 0}, "on_each_pair's_order": {"agree": 1, "disagree": 0}, "mean_difference": 0.04, "mean_absolute_difference_as_percent_of_the_mean_size": 1.2, "mean_absolute_difference_in_changes_between_members_as_percent_of_their_mean_size": 3.7}}}, {"quantity": "shift from the substrate's own line, of a surface atom that the species has changed, in eV", "methods_and_checks": ["Plane-wave PAW DFT in VASP 6.6.1, as the difference of total energies with and without a core hole, corrected on a surface for the hole's periodic images. Each functional takes the same structure, which r²SCAN+rVV10 in our DFT code relaxed, mostly from a learned potential's proposal. Each element's binding energies are tied to one measured line, so the functionals' agreement on their size shows little, and it's their changes between members that test them. The runs have a frozen core, and on our test molecules r²SCAN's 2p shifts of Al, Si, P and S were on average 6 to 7% larger than all-electron PySCF's, by up to 0.6 eV, and some metals' were off by as large a share or more. A small shift whose initial- and final-state parts nearly cancel can be off by a larger one. A member with unlike atoms of an element gives the sort that its note names. Unless the quantity names an element, that atom can be of another element from one member to the next, as the one that binds comes first. Outside metals each face has its own zero, its vacuum level, so a change of binding energy between faces includes that of their potentials, and spectra wouldn't show it as it stands. Members can differ in their site and coverage, and their own records have the known errors."], "members": [{"member": "H2O", "note": "2p3/2 of surface Ga bonded to 3 N, and to O of the species; its sort is unchecked against measurements", "r²SCAN": 0.15, "HSE06": 0.19, "PBEsol": 0.14}, {"member": "H2O2", "note": "2p3/2 of surface Ga bonded to 3 N, and to O of the species; its sort is unchecked against measurements", "r²SCAN": 0.39, "HSE06": 0.45, "PBEsol": 0.36}], "agreement": {"margin": 0.1, "all methods": {"on_each_member's_sign": {"agree": 2, "disagree": 0}, "on_each_pair's_order": {"agree": 1, "disagree": 0}}, "HSE06 against r²SCAN": {"on_each_member's_sign": {"agree": 2, "disagree": 0}, "on_each_pair's_order": {"agree": 1, "disagree": 0}, "mean_difference": 0.05, "mean_absolute_difference_as_percent_of_the_mean_size": 18.5, "mean_absolute_difference_in_changes_between_members_as_percent_of_their_mean_size": 8.3}, "PBEsol against r²SCAN": {"on_each_member's_sign": {"agree": 2, "disagree": 0}, "on_each_pair's_order": {"agree": 1, "disagree": 0}, "mean_difference": -0.02, "mean_absolute_difference_as_percent_of_the_mean_size": 7.4, "mean_absolute_difference_in_changes_between_members_as_percent_of_their_mean_size": 8.3}}}]}